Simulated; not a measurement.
{"formula": "PtTe", "space_group": "R-3m", "property": "shifts of the vibrations at Γ with pressure", "method": {"name": "harmonic modes at Γ, from force constants by displacements in r²SCAN+rVV10, in cells with 2% less and more volume, with the shape and atoms relaxed", "program": "The DFT code, with our own scripts for the modes and their slopes", "known_error": "In our only test on a metal, Sb, the slope was nearly twice the measured one, while in 14 insulators without moments, half of 62 measured slopes, all under 10 cm⁻¹ per GPa, were met within 0.4."}, "notes": ["A Grüneisen parameter is −d ln ν/d ln V, and a slope is that times the frequency over the bulk modulus, both at zero pressure and 0 K.", "In our tests, two codes' Grüneisen parameters differed by up to 0.15 for lines above 170 cm⁻¹, and mostly by up to 0.4 for those from 90 to 150, and none under 90 was compared. For a line near 90 cm⁻¹ that pressure softens fast, they were −5.9 and −4.4.", "In our tests on 20 non-magnetic metals in r²SCAN, 1.5 times the k-points along each axis changed the highest line's Grüneisen parameter by 3% or less in 18, and by 10 and 14% in the other two.", "The k-points can move a metal's low modes far: in our tests a denser mesh raised one by half in one metal, and made a large imaginary one real in another.", "The values leave out spin–orbit coupling.", "The remaining notes are on the crystal's structure and ground state.", "A crystal with this formula and space group has been made, but this one began from another, predicted structure, and needn't have the same arrangement of atoms."], "caution": "Some of these results are doubtful; see the notes after them.", "values": {"highest_mode_slope_cm-1_per_GPa": 2.4, "highest_mode_gruneisen_parameter": 0.66, "least_gruneisen_parameter_of_modes_from_50_cm-1": 0.5, "modes": [{"frequency_cm-1": 91, "symmetry": "Eg", "allowed_in": "Raman", "gruneisen_parameter": 0.9, "slope_cm-1_per_GPa": 1.7, "kinetic_energy_and_motion": "Te 62%, Pt 38%"}, {"frequency_cm-1": 115, "symmetry": "A1g", "allowed_in": "Raman", "gruneisen_parameter": 1.2, "slope_cm-1_per_GPa": 2.8, "kinetic_energy_and_motion": "Pt 51%, Te 49%"}, {"frequency_cm-1": 154, "symmetry": "A2u", "allowed_in": "infrared", "gruneisen_parameter": 0.7, "slope_cm-1_per_GPa": 2.1, "kinetic_energy_and_motion": "Te 60%, Pt 40%"}, {"frequency_cm-1": 155, "symmetry": "Eu", "allowed_in": "infrared", "gruneisen_parameter": 0.5, "slope_cm-1_per_GPa": 1.4, "kinetic_energy_and_motion": "Te 60%, Pt 40%; stretches Pt–Te"}, {"frequency_cm-1": 168, "symmetry": "A1g", "allowed_in": "Raman", "gruneisen_parameter": 0.5, "slope_cm-1_per_GPa": 1.8, "kinetic_energy_and_motion": "Te 51%, Pt 49%"}, {"frequency_cm-1": 173, "symmetry": "Eg", "allowed_in": "Raman", "gruneisen_parameter": 0.66, "slope_cm-1_per_GPa": 2.4, "kinetic_energy_and_motion": "Pt 62%, Te 38%; stretches Pt–Te"}], "bulk_modulus_GPa": 48, "percent_change_of_axes_for_1_percent_of_volume": {"a": 0.15, "c": 0.69}}, "structure": {"cell": {"a": 3.93, "c": 21.781}, "sites": [["Pt", "6c", 0, 0, 0.2008], ["Te", "6c", 0, 0, 0.4075]], "relaxed_in": "r²SCAN+rVV10", "starting_structure": "a calculated one from the Alexandria database"}, "ground_state": {"method": "r²SCAN+rVV10", "program": "dft", "energy_above_hull_meV_per_atom": 41, "magnetic_order": "none"}, "notes_on_the_results": {"notes": ["If it's really a metal, free electrons largely hide the infrared lines.", "In its harmonic spectrum, by frozen waves, a mode at Γ or on the zone's boundary is too soft, beside the calculation's noise, to be sure of its frequency or that it's real.", "The remaining notes are on the crystal's structure and ground state.", "The crystal lies 41 meV per atom above another structure of this formula, a measured one (COD 8104022) in space group R-3m too but with its atoms arranged differently."]}, "run_times": {"this_property": ["r²SCAN+rVV10 relaxation in a fixed cell, 7 runs (4 atoms, 2,704 k-points): from 11 s (1 step) to 16 s (4 steps) on 16 vCPUs (Intel Xeon), summing to 90 s.", "r²SCAN+rVV10 finite-difference Γ-point phonons with their ground state, 3 runs (4 atoms, 2,646 k-points): 2.4 to 2.5 min each on 16 vCPUs (Intel Xeon), summing to 7.3 min.", "Together these used 2.3 vCPU-hours."]}}